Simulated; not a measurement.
{"step": "CH3CHCH2* → CH2CHCH2* + H*", "face": "Rh(111)", "about": "Part of a network of reactions for the thermal atomic layer deposition of Rh on itself. The slab was cut from the crystal at rev-vdW-DF2's lattice (a = 3.811 Å), and is 6.6 Å thick, with its lowest 50% of atoms held. In rev-vdW-DF2's tests of this slab with Cl, CO and an adatom, a finer k-mesh than the energies' moved an energy of adsorption by up to 0.01 eV (0.6%), a wider cell (where the site was the same) by 0.04 eV (2.1%), and more held layers by 0.06 eV (3.0%), where the percentages are of those energies' mean size. The clean slab has no moment in rev-vdW-DF2, but r²SCAN+rVV10 has a magnetic state that is 3 meV an atom lower, which isn't used.", "method": "Plane-wave PAW DFT in our DFT code. rev-vdW-DF2 made the structures and vibrations, from starts that learned potentials proposed, and r²SCAN+rVV10, optB88-vdW and RPBE are single points on those structures. optB88-vdW is close kin to rev-vdW-DF2, so their agreement shows little, and RPBE has no dispersion, so it binds large fragments too weakly. A star marks what is adsorbed. Each fragment is alone in its cell on a clean face, where a film that grows is crowded and rough. Energies are electronic, with no zero-point energy unless they say so. The slab is Rh64, with its lowest 32 atoms held, in a cell of 1.01 nm² by 22.5 Å, with a dipole correction. Its k-mesh is 2×2 shifted for structures and 3×3 shifted for energies, which are extrapolated from a Gaussian smearing of 0.2 eV. Each energy had a search for lower electronic states. rev-vdW-DF2's also tested for a magnet, and the other methods have spin only where it found one. Wavenumbers are with the slab held still, so by the reduced mass the stretch of a bond to one of its atoms is too low, by up to about half where that atom is much the lighter. Reactants and products are each at their lowest found, and apart, from runs that aren't among those timed here. Free molecules and solids were relaxed in rev-vdW-DF2 too, in cells and meshes of their own, and each method has one cutoff for them and the slab. Atoms count as bonded within 1.22 times the sum of their covalent radii plus 0.1 Å, and hollows of different stacking aren't told apart.", "search": "The learned potential PET-MAD began 18 scans and 40 guesses with the bonds half made, and refined the lowest, which it also tried at 24 other places. Another learned potential climbed from 32 copies of the lowest tops. DFT tried 3 of the lowest paths, and a lower one may exist. Moves between sites and conformers are taken to be faster than the step. One calculator jumped between all these structures, which is the likely cause of any warning on its trajectory's energy.", "known_errors": ["Against 15 barriers of small molecules on Ru, Rh, Ir and NiAl, derived from measurements (three are those of functionals that match molecular beams, one of them RPBE), the mean absolute error was 0.41 eV (46% of the mean size) in rev-vdW-DF2, 0.50 (55%) in r²SCAN+rVV10, 0.35 (39%) in optB88-vdW and 0.16 (18%) in RPBE. On average rev-vdW-DF2 put the 7 from the gas 0.56 eV (77%) too low, the 5 splittings on the surface 0.29 eV (31%) too low and the 3 recombinations 0.28 eV (22%) too high. In rev-vdW-DF2, 29 differences between them of over 0.2 eV (0.87 on average) were 58% off, and 86% had the right sign. So rev-vdW-DF2 missed our pass mark (0.2 eV and 25%, with differences under 50% off and 85% right in sign). RPBE met it. Trends between faces are barely tested. No measured case had a halogen, a precursor or a large ligand, or was on Mo or a silicide.", "A random 162 steps were searched again on PET-MAD alone, about three times as hard and from another seed. In rev-vdW-DF2 its top was over 0.1 eV lower (about 14% of a typical barrier) in 24, and that much higher in 11. Only 10 of the lower ones were converged saddles that lead to the products, and those were at most 0.5 eV lower.", "As a test of the program alone, VASP made r²SCAN+rVV10 single points on the same structures for 1099 steps of smaller fragments without spin. Its barriers differed from our DFT code's by a mean 0.004 eV (0.6% of their mean size), and by at most 0.03."], "outcome": "The top is a saddle that was converged on DFT's forces, with a negative curvature along its mode. DFT relaxations from its two sides gave the structures before and after it. Those could stop at 0.05 eV/Å, so either may be a shelf and no true minimum.", "top_above_the_reactants_eV": {"rev-vdW-DF2": 0.35, "r²SCAN+rVV10": 0.33, "optB88-vdW": 0.44, "RPBE": 0.51, "range": "0.18 eV, 44% of their mean size (0.11 eV without RPBE)"}, "top_above_the_free_molecule_eV": {"rev-vdW-DF2": -0.93, "r²SCAN+rVV10": -1.21, "optB88-vdW": -0.82, "RPBE": 0.22, "range": "1.43 eV, 180% of their mean size (0.39 eV without RPBE)", "signs": "differ, but only by RPBE's"}, "reaction_energy_eV": {"rev-vdW-DF2": -0.39, "r²SCAN+rVV10": -0.47, "optB88-vdW": -0.31, "RPBE": -0.19, "range": "0.28 eV, 82% of their mean size (0.16 eV without RPBE)", "signs": "agree"}, "rates": {"about": "By transition-state theory, at kT/h over the highest in free energy of the top and the two sides, with no tunnelling, diffusion or count of equivalent paths. Where two fragments meet, a constant is per site, and is to be multiplied by both coverages. The adsorbate's atoms vibrate harmonically on a rigid slab, with imaginary modes and those under 50 cm⁻¹ raised to that, which understates the entropy of what is loosely bound.", "°C": [200, 300, 400], "forward": {"rev-vdW-DF2_zero_point_change_to_the_top_eV": -0.13, "rev-vdW-DF2_prefactor_over_the_top_at_300_°C_per_s": "1.8e+12", "log10_rate_constant_per_s": {"rev-vdW-DF2": [9.9, 10.4, 10.7], "r²SCAN+rVV10": [10.1, 10.5, 10.8], "optB88-vdW": [8.9, 9.5, 10.0], "RPBE": [8.2, 9.0, 9.5], "range": [1.9, 1.5, 1.3], "range_without_RPBE": [1.2, 1.0, 0.8]}}, "backward": {"rev-vdW-DF2_zero_point_change_to_the_top_eV": 0.0, "rev-vdW-DF2_prefactor_over_the_top_at_300_°C_per_s": "6.8e+12", "log10_rate_constant_per_s": {"rev-vdW-DF2": [5.0, 6.4, 7.4], "r²SCAN+rVV10": [4.3, 5.8, 6.9], "optB88-vdW": [4.8, 6.3, 7.3], "RPBE": [5.4, 6.8, 7.7], "range": [1.1, 1.0, 0.8], "range_without_RPBE": [0.7, 0.6, 0.5]}}, "from_the_gas": {"about": "Of an ideal gas that is trapped at every collision, and then either leaves or takes this step, on 15 sites a nm².", "collisions_per_site_and_s_at_10_Pa": [12000.0, 11000.0, 10000.0], "log10_chance_per_collision": {"rev-vdW-DF2": [0.0, 0.0, 0.0], "r²SCAN+rVV10": [0.0, 0.0, 0.0], "optB88-vdW": [0.0, 0.0, 0.0], "RPBE": [-6.2, -5.9, -5.6], "range": [6.2, 5.9, 5.6], "range_without_RPBE": [0.0, 0.0, 0.0]}}}, "in_rev-vdW-DF2": {"apart": {"CH3CHCH2*": "C to 1 Rh (×2)", "CH2CHCH2*": "C to 1 Rh (×3)", "H*": "H to 3 Rh"}, "along_the_path": {"before": {"eV_against_the_top_on_the_structures_mesh": -0.01, "parting_C6–H7_Å": 1.23, "bonded": "C to 1 Rh (×3); H to 1 Rh"}, "top": {"eV_against_the_top_on_the_structures_mesh": 0.0, "parting_C6–H7_Å": 1.34, "bonded": "C to 1 Rh (×3); H to 1 Rh"}, "after": {"eV_against_the_top_on_the_structures_mesh": -0.65, "parting_C6–H7_Å": 2.5, "bonded": "C to 1 Rh (×3); H to 3 Rh"}}, "at_the_top": {"bonds_to_the_slab_Å": {"C1–Rh(s)": [2.11], "C4–Rh(s)": [2.21], "C6–Rh(s)": [2.26], "H7–Rh(s)": [1.74]}, "own_bonds_Å": {"C1–H2": 1.1, "C1–H3": 1.1, "C1–C4": 1.46, "C4–H5": 1.1, "C4–C6": 1.46, "C6–H7": 1.34, "C6–H8": 1.1, "C6–H9": 1.1}, "bader_charge_e": -0.02, "bader_charges_e": {"C1": -0.1, "H2": 0.04, "H3": 0.02, "C4": -0.08, "H5": 0.04, "C6": -0.08, "H7": 0.01, "H8": 0.06, "H9": 0.06}, "work_function_eV": {"clean": 5.43, "with_it": 4.59}, "d_band_centre_of_the_bonded_atoms_when_clean_eV": -1.77, "largest_move_of_a_slab_atom_Å": 0.24, "wavenumbers_cm-1": "373i 86 101 126 270 334 389 468 627 681 873 897 927 955 1058 1129 1165 1191 1336 1409 1414 1575 2951 2961 2984 3038 3064", "structure_Å": "C1 0.00 0.00 2.16; H2 -0.77 0.67 2.56; H3 -0.09 -1.03 2.55; C4 1.35 0.55 2.15; H5 1.43 1.63 2.31; C6 2.54 -0.23 2.48; H7 3.32 -0.67 1.49; H8 3.33 0.32 3.00; H9 2.34 -1.22 2.92; Rh(s) -0.39 -0.02 0.09; Rh(s) 2.32 0.01 0.24"}}, "notes": ["No barrier was sought between the gas and its adsorbed state."], "run_times": ["a search for a fragment's poses with the learned potential PET-MAD (73 atoms): 156 s on 16 vCPUs (AMD EPYC).", "a search for a step's saddles with the learned potential PET-MAD (73 atoms): 770 s on 16 vCPUs (AMD EPYC).", "rev-vdW-DF2 search for a saddle and its ends in our DFT code, with the learned potential PET-MAD choosing the steps (73 atoms): 563 s on 16 vCPUs (AMD EPYC).", "rev-vdW-DF2 relaxation of a slab in our DFT code (64 atoms): 27 s on 16 vCPUs (AMD EPYC).", "rev-vdW-DF2 single point on a slab in our DFT code, with a search for lower electronic states, 3 runs (64 to 73 atoms): 21 to 281 s each on 16 vCPUs (AMD EPYC).", "r²SCAN+rVV10 single point on a slab in our DFT code, with a search for lower electronic states, 2 runs (64 to 73 atoms): 103 to 154 s each on 16 vCPUs (AMD EPYC).", "optB88-vdW single point on a slab in our DFT code, with a search for lower electronic states, 2 runs (64 to 73 atoms): 43 s each on 16 vCPUs (AMD EPYC).", "RPBE single point on a slab in our DFT code, with a search for lower electronic states, 2 runs (64 to 73 atoms): 26 to 34 s each on 16 vCPUs (AMD EPYC).", "searches for saddles and their ends with a learned potential, and not DFT (73 atoms): 16 s on one shared H100.", "rev-vdW-DF2 force constants of an adsorbate by finite differences in our DFT code, 2 runs (73 atoms): 335 to 486 s each on 16 vCPUs (AMD EPYC)."]}